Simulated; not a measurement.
{"material": "ZnSe/GaAs₀.₈₇₅P₀.₁₂₅ on GaAs₀.₈₇₅P₀.₁₂₅(110)", "family": "junctions between semiconductors of different families", "design": {"substrate": "GaAs0.875P0.125", "face": "110", "first": "ZnSe", "second": "GaAs0.875P0.125"}, "junction": "ZnSe/GaAs₀.₈₇₅P₀.₁₂₅ on GaAs₀.₈₇₅P₀.₁₂₅(110)", "substrate": "GaAs0.875P0.125", "face": "110", "method": "VASP. Each layer is strained to the substrate's lattice and relaxed in r²SCAN+rVV10. Its band edges are HSE06's, plus the shift that spin–orbit coupling gives the valence edge in r²SCAN. A superlattice of the two, relaxed in r²SCAN, lines them up. An alloy's conduction edge is the centre of its lowest unfolded valley. Its valence edge comes from the centre of its cell's three top levels, split again by the standard three-band formula, with its parents' calculated splitting under this strain and the cell's own strength of spin–orbit coupling.", "check_against_measurements": {"summary": "Against 14 measured junctions between families, the barrier for holes missed by 0.38 eV on average and by up to 0.75. Ten have germanium or its tin alloy as one side, six of them from one laboratory, and all ten steps came out too large in size. Only two join a III–V to a II–VI, and both came out about 0.2 eV too small. The other two, with silicon and copper chloride, came out 0.6 eV too small, and silicon-rich layers were left out of these rules after that was seen. Ten were measured on (001), where the offset depends on the interface's make-up, and all were calculated on (110). Barriers for electrons missed by 0.34 on average, their changes were no better than predicting none, and the gaps weren't scored.", "properties": {"barrier for holes": {"bar": "missed, with values 0.38 eV off on average against a bar of 0.34, though its error in a change is 0.17 where predicting no change has 0.49", "least_change_taken_as_resolved": "0.65 eV"}}, "failed": {"barrier for electrons": "an error in a change of 0.34 eV, against a bar of 0.17 and 0.33 for predicting no change"}}, "limits": "The atoms are at rest and the interfaces abrupt. Each layer is taken as coherent and uniform, whether or not it could be grown so. This method's gaps are mostly too small, by up to about 0.3 eV in cubic III–V compounds, 0.5 in cubic II–VI ones and 0.9 in ZnO, so it can close a narrow gap that is really open. Real interfaces between families mix and dope each other, which is left out. Against the centre of the top levels in cells of 256 atoms, in r²SCAN without spin–orbit coupling, an alloy's valence edge was mostly within 0.04 eV, but up to 0.12 too low in alloys of very unlike anions, whose highest, partly localised level lay up to 0.18 above it. The small cell also mixes the valleys, so the conduction edge can lie 0.3 eV above the cell's lowest level, and is then uncertain by about 0.1.", "definition": "A barrier is the step in energy that a carrier meets in passing from the first layer into the second, as the mean of the superlattice's two interfaces. For electrons it is the second layer's conduction edge less the first's, and for holes the first layer's valence edge less the second's.", "barriers_eV": {"HSE06": {"electrons": 0.012, "holes": -0.895}, "HSE06 with spin–orbit coupling": {"electrons": 0.012, "holes": -0.874}}, "alignment_as_calculated": "of type II, with electrons in the first layer and holes in the second, whose edges lie 1.46 eV apart, though its smaller barrier is near enough to zero for the method's error to change the type", "first_layer": {"material": "ZnSe", "cell": "four atoms", "unstrained_a_by_Vegards_law_A": 5.647, "mean_strain_in_plane_percent": -0.41, "strain_along_growth_axis_percent": 0.34, "mean_tensile_stress_in_plane_GPa": -0.5, "mean_bond_lengths_A": {"Zn–Se": 2.441}, "band_gap_eV": {"HSE06": 2.45, "HSE06 with spin–orbit coupling": 2.33}, "HSE06_valleys_above_conduction_edge_eV": {"Γ": [-0.0], "L": [1.24, 1.24, 1.18, 1.18], "X": [1.35, 1.35, 1.33], "Δ": [1.48, 1.48, 1.46]}, "r2SCAN_splitting_of_top_two_valence_bands_eV": 0.027, "structure_before_relaxing": {"cell_A": [[3.977, 0.0, 0.0], [0.0, 5.624, 0.0], [0.0, 0.0, 4.003]], "symbols": ["Zn", "Se", "Zn", "Se"], "positions_A": [[0.0, 0.0, 1.001], [0.0, 1.406, 3.002], [1.988, 2.812, 3.002], [1.988, 4.218, 1.001]]}, "structure_after_relaxing": {"cell_A": [[3.977, 0.0, 0.0], [0.0, 5.624, 0.0], [0.0, 0.0, 4.007]], "symbols": ["Zn", "Se", "Zn", "Se"], "positions_A": [[-0.0, 0.003, 1.002], [0.0, 1.403, 3.005], [1.988, 2.815, 3.005], [1.988, 4.215, 1.002]]}}, "second_layer": {"material": "GaAs0.875P0.125", "cell": "one special quasirandom structure of 32 atoms", "unstrained_a_by_Vegards_law_A": 5.624, "mean_strain_in_plane_percent": 0.0, "strain_along_growth_axis_percent": -0.03, "mean_tensile_stress_in_plane_GPa": 0.0, "mean_bond_lengths_A": {"Ga–As": 2.443, "Ga–P": 2.381}, "band_gap_eV": {"HSE06": 1.567, "HSE06 with spin–orbit coupling": 1.467}, "HSE06_valleys_above_conduction_edge_eV": {"Γ": [0.0], "L": [0.26, 0.27, 0.27, 0.27], "Δ": [0.47, 0.47, 0.46], "X": [0.49, 0.5, 0.49]}, "splitting_of_top_two_valence_bands_from_its_parents_under_this_strain_eV": 0.0, "small_cells_own_highest_level_above_the_valence_edge_eV": 0.004, "structure_before_relaxing": {"cell_A": [[7.954, 0.0, 0.0], [0.0, 11.248, 0.0], [0.0, 0.0, 7.954]], "symbols": ["Ga", "As", "Ga", "As", "Ga", "As", "Ga", "As", "Ga", "As", "Ga", "As", "Ga", "As", "Ga", "As", "Ga", "As", "Ga", "As", "Ga", "P", "Ga", "As", "Ga", "As", "Ga", "As", "Ga", "As", "Ga", "P"], "positions_A": [[0.0, 0.0, 0.994], [0.0, 1.406, 2.983], [1.988, 2.812, 2.983], [1.988, 4.218, 0.994], [0.0, 0.0, 4.971], [0.0, 1.406, 6.959], [1.988, 2.812, 6.959], [1.988, 4.218, 4.971], [0.0, 5.624, 0.994], [0.0, 7.03, 2.983], [1.988, 8.436, 2.983], [1.988, 9.842, 0.994], [0.0, 5.624, 4.971], [0.0, 7.03, 6.959], [1.988, 8.436, 6.959], [1.988, 9.842, 4.971], [3.977, 0.0, 0.994], [3.977, 1.406, 2.983], [5.965, 2.812, 2.983], [5.965, 4.218, 0.994], [3.977, 0.0, 4.971], [3.977, 1.406, 6.959], [5.965, 2.812, 6.959], [5.965, 4.218, 4.971], [3.977, 5.624, 0.994], [3.977, 7.03, 2.983], [5.965, 8.436, 2.983], [5.965, 9.842, 0.994], [3.977, 5.624, 4.971], [3.977, 7.03, 6.959], [5.965, 8.436, 6.959], [5.965, 9.842, 4.971]]}, "structure_after_relaxing": {"cell_A": [[7.954, 0.0, 0.0], [0.0, 11.248, 0.0], [0.0, 0.0, 7.951]], "symbols": ["Ga", "As", "Ga", "As", "Ga", "As", "Ga", "As", "Ga", "As", "Ga", "As", "Ga", "As", "Ga", "As", "Ga", "As", "Ga", "As", "Ga", "P", "Ga", "As", "Ga", "As", "Ga", "As", "Ga", "As", "Ga", "P"], "positions_A": [[-0.003, 0.001, 0.991], [-0.008, 1.394, 2.99], [1.991, 2.798, 2.989], [1.996, 4.205, 0.986], [-0.048, -0.036, 4.973], [-0.007, 1.398, 6.949], [2.036, 2.763, 6.95], [1.997, 4.205, 4.977], [-0.006, 5.623, 0.986], [-0.008, 7.041, 2.99], [1.994, 8.449, 2.985], [1.996, 9.855, 0.986], [0.001, 5.612, 4.977], [-0.008, 7.042, 6.95], [1.988, 8.438, 6.954], [1.994, 9.859, 4.977], [3.98, 0.035, 0.95], [3.985, 1.391, 2.989], [5.962, 2.811, 2.981], [5.957, 4.207, 0.985], [4.022, -0.001, 5.013], [3.986, 1.392, 6.95], [5.919, 2.774, 6.957], [5.957, 4.206, 4.977], [3.983, 5.636, 0.994], [3.984, 7.044, 2.989], [5.958, 8.484, 3.028], [5.958, 9.851, 0.988], [3.977, 5.625, 4.969], [3.984, 7.043, 6.95], [5.965, 8.473, 6.914], [5.957, 9.853, 4.979]]}}, "superlattice_before_relaxing": {"cell_A": [[7.954, 0.0, 0.0], [0.0, 11.248, 0.0], [0.0, 0.0, 31.929]], "symbols": ["Zn", "Se", "Zn", "Se", "Zn", "Se", "Zn", "Se", "Zn", "Se", "Zn", "Se", "Zn", "Se", "Zn", "Se", "Zn", "Se", "Zn", "Se", "Zn", "Se", "Zn", "Se", "Zn", "Se", "Zn", "Se", "Zn", "Se", "Zn", "Se", "Zn", "Se", "Zn", "Se", "Zn", "Se", "Zn", "Se", "Zn", "Se", "Zn", "Se", "Zn", "Se", "Zn", "Se", "Zn", "Se", "Zn", "Se", "Zn", "Se", "Zn", "Se", "Zn", "Se", "Zn", "Se", "Zn", "Se", "Zn", "Se", "Ga", "As", "Ga", "As", "Ga", "As", "Ga", "As", "Ga", "As", "Ga", "As", "Ga", "As", "Ga", "As", "Ga", "As", "Ga", "As", "Ga", "P", "Ga", "As", "Ga", "As", "Ga", "As", "Ga", "As", "Ga", "P", "Ga", "As", "Ga", "As", "Ga", "As", "Ga", "As", "Ga", "As", "Ga", "As", "Ga", "As", "Ga", "As", "Ga", "As", "Ga", "As", "Ga", "P", "Ga", "As", "Ga", "As", "Ga", "As", "Ga", "As", "Ga", "P"], "positions_A": [[-0.0, 0.003, 1.002], [-0.0, 1.403, 3.005], [1.988, 2.815, 3.005], [1.988, 4.215, 1.002], [-0.0, 0.003, 5.008], [-0.0, 1.403, 7.012], [1.988, 2.815, 7.012], [1.988, 4.215, 5.008], [-0.0, 0.003, 9.015], [-0.0, 1.403, 11.018], [1.988, 2.815, 11.018], [1.988, 4.215, 9.015], [-0.0, 0.003, 13.022], [-0.0, 1.403, 15.025], [1.988, 2.815, 15.025], [1.988, 4.215, 13.022], [-0.0, 5.627, 1.002], [-0.0, 7.027, 3.005], [1.988, 8.439, 3.005], [1.988, 9.839, 1.002], [-0.0, 5.627, 5.008], [-0.0, 7.027, 7.012], [1.988, 8.439, 7.012], [1.988, 9.839, 5.008], [-0.0, 5.627, 9.015], [-0.0, 7.027, 11.018], [1.988, 8.439, 11.018], [1.988, 9.839, 9.015], [-0.0, 5.627, 13.022], [-0.0, 7.027, 15.025], [1.988, 8.439, 15.025], [1.988, 9.839, 13.022], [3.977, 0.003, 1.002], [3.977, 1.403, 3.005], [5.965, 2.815, 3.005], [5.965, 4.215, 1.002], [3.977, 0.003, 5.008], [3.977, 1.403, 7.012], [5.965, 2.815, 7.012], [5.965, 4.215, 5.008], [3.977, 0.003, 9.015], [3.977, 1.403, 11.018], [5.965, 2.815, 11.018], [5.965, 4.215, 9.015], [3.977, 0.003, 13.022], [3.977, 1.403, 15.025], [5.965, 2.815, 15.025], [5.965, 4.215, 13.022], [3.977, 5.627, 1.002], [3.977, 7.027, 3.005], [5.965, 8.439, 3.005], [5.965, 9.839, 1.002], [3.977, 5.627, 5.008], [3.977, 7.027, 7.012], [5.965, 8.439, 7.012], [5.965, 9.839, 5.008], [3.977, 5.627, 9.015], [3.977, 7.027, 11.018], [5.965, 8.439, 11.018], [5.965, 9.839, 9.015], [3.977, 5.627, 13.022], [3.977, 7.027, 15.025], [5.965, 8.439, 15.025], [5.965, 9.839, 13.022], [7.951, 0.001, 17.017], [7.945, 1.394, 19.017], [1.991, 2.798, 19.016], [1.996, 4.205, 17.013], [7.906, 11.212, 21.0], [7.946, 1.398, 22.976], [2.036, 2.763, 22.976], [1.997, 4.205, 21.004], [7.947, 5.623, 17.013], [7.946, 7.041, 19.016], [1.994, 8.449, 19.011], [1.996, 9.855, 17.013], [0.001, 5.612, 21.004], [7.946, 7.042, 22.977], [1.988, 8.438, 22.98], [1.994, 9.859, 21.003], [3.98, 0.035, 16.976], [3.985, 1.391, 19.016], [5.962, 2.811, 19.007], [5.957, 4.207, 17.012], [4.022, 11.247, 21.04], [3.986, 1.392, 22.976], [5.919, 2.774, 22.984], [5.957, 4.206, 21.004], [3.983, 5.636, 17.021], [3.984, 7.044, 19.016], [5.958, 8.484, 19.054], [5.958, 9.851, 17.014], [3.977, 5.625, 20.995], [3.984, 7.043, 22.976], [5.965, 8.473, 22.941], [5.957, 9.853, 21.005], [7.951, 0.001, 24.969], [7.945, 1.394, 26.968], [1.991, 2.798, 26.967], [1.996, 4.205, 24.964], [7.906, 11.212, 28.951], [7.946, 1.398, 30.927], [2.036, 2.763, 30.928], [1.997, 4.205, 28.955], [7.947, 5.623, 24.964], [7.946, 7.041, 26.968], [1.994, 8.449, 26.963], [1.996, 9.855, 24.964], [0.001, 5.612, 28.955], [7.946, 7.042, 30.928], [1.988, 8.438, 30.932], [1.994, 9.859, 28.955], [3.98, 0.035, 24.928], [3.985, 1.391, 26.967], [5.962, 2.811, 26.959], [5.957, 4.207, 24.963], [4.022, 11.247, 28.991], [3.986, 1.392, 30.928], [5.919, 2.774, 30.935], [5.957, 4.206, 28.955], [3.983, 5.636, 24.972], [3.984, 7.044, 26.967], [5.958, 8.484, 27.006], [5.958, 9.851, 24.966], [3.977, 5.625, 28.947], [3.984, 7.043, 30.928], [5.965, 8.473, 30.892], [5.957, 9.853, 28.956]]}, "superlattice_after_relaxing": {"cell_A": [[7.954, 0.0, 0.0], [0.0, 11.248, 0.0], [0.0, 0.0, 31.929]], "symbols": ["Zn", "Se", "Zn", "Se", "Zn", "Se", "Zn", "Se", "Zn", "Se", "Zn", "Se", "Zn", "Se", "Zn", "Se", "Zn", "Se", "Zn", "Se", "Zn", "Se", "Zn", "Se", "Zn", "Se", "Zn", "Se", "Zn", "Se", "Zn", "Se", "Zn", "Se", "Zn", "Se", "Zn", "Se", "Zn", "Se", "Zn", "Se", "Zn", "Se", "Zn", "Se", "Zn", "Se", "Zn", "Se", "Zn", "Se", "Zn", "Se", "Zn", "Se", "Zn", "Se", "Zn", "Se", "Zn", "Se", "Zn", "Se", "Ga", "As", "Ga", "As", "Ga", "As", "Ga", "As", "Ga", "As", "Ga", "As", "Ga", "As", "Ga", "As", "Ga", "As", "Ga", "As", "Ga", "P", "Ga", "As", "Ga", "As", "Ga", "As", "Ga", "As", "Ga", "P", "Ga", "As", "Ga", "As", "Ga", "As", "Ga", "As", "Ga", "As", "Ga", "As", "Ga", "As", "Ga", "As", "Ga", "As", "Ga", "As", "Ga", "P", "Ga", "As", "Ga", "As", "Ga", "As", "Ga", "As", "Ga", "P"], "positions_A": [[0.0, -0.004, 0.96], [0.004, 1.333, 3.014], [1.994, 2.742, 2.994], [1.997, 4.154, 0.982], [0.002, -0.065, 5.009], [0.002, 1.333, 7.012], [1.991, 2.748, 6.995], [1.99, 4.148, 4.992], [0.001, -0.065, 9.016], [0.0, 1.332, 11.02], [1.99, 2.746, 11.007], [1.99, 4.144, 9.003], [-0.0, -0.074, 13.02], [0.0, 1.362, 15.012], [1.986, 2.822, 15.08], [1.989, 4.138, 13.01], [-0.003, 5.613, 0.937], [0.003, 6.954, 2.995], [1.996, 8.367, 2.993], [2.005, 9.815, 1.007], [0.002, 5.565, 5.0], [0.002, 6.958, 7.008], [1.991, 8.372, 6.997], [1.99, 9.769, 4.994], [0.002, 5.561, 9.014], [0.001, 6.958, 11.021], [1.99, 8.372, 11.006], [1.99, 9.769, 9.003], [0.0, 5.548, 13.019], [0.0, 6.983, 15.014], [1.988, 8.438, 15.069], [1.989, 9.766, 13.007], [3.979, 0.056, 0.877], [3.977, 1.327, 2.985], [5.964, 2.735, 3.002], [5.958, 4.155, 1.003], [3.979, -0.066, 4.991], [3.98, 1.331, 6.999], [5.967, 2.748, 6.996], [5.968, 4.148, 4.995], [3.979, -0.063, 9.01], [3.978, 1.331, 11.019], [5.966, 2.746, 11.004], [5.967, 4.145, 9.002], [3.977, -0.072, 13.025], [3.975, 1.361, 15.025], [5.966, 2.815, 15.069], [5.965, 4.138, 13.005], [3.982, 5.624, 0.946], [3.978, 6.95, 3.007], [5.963, 8.365, 2.98], [5.951, 9.814, 0.985], [3.98, 5.56, 5.009], [3.979, 6.958, 7.011], [5.967, 8.373, 6.995], [5.968, 9.767, 4.985], [3.979, 5.56, 9.017], [3.978, 6.958, 11.022], [5.966, 8.374, 11.014], [5.966, 9.767, 9.005], [3.977, 5.547, 13.018], [3.975, 6.982, 15.011], [5.964, 8.434, 15.087], [5.965, 9.764, 13.021], [7.952, 0.001, 17.082], [7.944, 1.471, 19.016], [1.988, 2.878, 19.024], [1.986, 4.255, 17.016], [7.906, 11.282, 21.002], [7.946, 1.468, 22.978], [2.035, 2.832, 22.989], [1.997, 4.272, 21.019], [7.949, 5.643, 17.1], [7.942, 7.123, 19.04], [1.989, 8.524, 19.026], [1.986, 9.867, 17.0], [-0.001, 5.675, 21.014], [7.944, 7.111, 22.982], [1.986, 8.508, 22.99], [1.995, 9.93, 21.017], [3.976, -0.005, 17.097], [3.984, 1.47, 19.035], [5.963, 2.893, 19.003], [5.966, 4.256, 16.995], [4.02, 11.322, 21.055], [3.984, 1.464, 22.987], [5.918, 2.842, 22.993], [5.955, 4.27, 21.013], [3.979, 5.638, 17.091], [3.985, 7.126, 19.021], [5.961, 8.566, 19.086], [5.966, 9.865, 17.024], [3.976, 5.693, 20.995], [3.983, 7.112, 22.978], [5.964, 8.541, 22.957], [5.954, 9.928, 21.031], [7.95, 0.071, 24.971], [7.945, 1.463, 26.969], [1.989, 2.871, 26.975], [1.994, 4.276, 24.974], [7.905, 11.287, 28.956], [7.944, 1.418, 30.955], [2.029, 2.752, 30.856], [1.993, 4.285, 28.963], [7.946, 5.693, 24.968], [7.945, 7.11, 26.967], [1.993, 8.516, 26.971], [1.994, 9.924, 24.974], [-0.0, 5.699, 28.964], [7.942, 7.079, 30.958], [1.989, 8.439, 30.877], [1.994, 9.933, 28.962], [3.979, 0.102, 24.929], [3.983, 1.463, 26.961], [5.962, 2.883, 26.969], [5.956, 4.277, 24.972], [4.021, 11.322, 28.981], [3.987, 1.43, 30.923], [5.925, 2.774, 30.874], [5.959, 4.287, 28.965], [3.981, 5.704, 24.973], [3.982, 7.11, 26.967], [5.957, 8.548, 27.01], [5.957, 9.921, 24.977], [3.975, 5.706, 28.958], [3.988, 7.077, 30.958], [5.964, 8.479, 30.823], [5.956, 9.928, 28.953]]}, "run_times": ["r²SCAN+rVV10 relaxation of a strained layer in VASP, 2 runs (4 to 32 atoms): 98 to 1,691 s each on 16 vCPUs (AMD EPYC).", "r²SCAN and HSE06 levels of a strained layer in VASP, 2 runs (4 to 32 atoms): 116 to 1,868 s each on 16 vCPUs (AMD EPYC).", "r²SCAN levels of a strained layer, without and with spin–orbit coupling, in VASP, 2 runs (4 to 32 atoms): 57 to 555 s each on 16 vCPUs (AMD EPYC).", "r²SCAN relaxation of the superlattice in VASP (128 atoms): 3,274 s on 60 vCPUs (Intel Xeon)."]}